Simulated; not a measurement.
{"formula": "Ca2TiRh4As3", "space_group": "P-4m2", "property": "orbital make-up of the electronic states", "method": {"name": "r²SCAN, with Löwdin's projections of the states", "program": "our DFT code", "known_error": "In our tests on 61 crystals, our DFT code and VASP agreed within 0.05 eV on a centre and 1 point on a share nine times in ten, but another choice of orbitals often changes a share by 10 to 60% of itself, and typically moves a centre by 0.1 eV, or by 0.3 for an early metal's d and 0.7 for a metal's p."}, "notes": ["Our DFT code projects the states on free atoms' orbitals, made orthogonal by Löwdin's method, and our own script averages over energy, so counts and shares are approximate.", "A shell's centre is the mean energy of the middle 80% of its filled states, over all its element's atoms, and its marks are the means around their 10% and 90% points. Its count includes its share of the bonds, so a formally empty shell has one too.", "Energies are from the Fermi level, and states are counted down to −12 eV, or −17 for Ti 3d, As 4s and As 4p. A shell may have gaps between its marks, so its centre is a mean and needn't be a level. Weight in a distant band can pull a mark far out, and the centre too.", "Densities of states are of both spins, and are converged to about 5%, except beside narrow peaks and in dips. Those at the Fermi level are averaged over about 0.1 eV, so beside a steep edge they take in its tail.", "The rest of the states lies in shells that aren't named, such as most elements' outer s, or in no orbital, as between the atoms. Most metals' empty p shells aren't projected on, so their neighbours' counts and shares take in part of that weight.", "The empty d shell of Ca is projected on for the shares, and not for the counts.", "The d shell of Ca is wide enough to take in part of the neighbours' states, so its weight at the Fermi level can be too high."], "structure": {"cell": {"a": 4.051, "c": 10.766}, "sites": [["Ca", "2g", 0, 0.5, 0.2601], ["Ti", "1a", 0, 0, 0], ["Rh", "1c", 0.5, 0.5, 0.5], ["Rh", "1d", 0, 0, 0.5], ["Rh", "2g", 0, 0.5, 0.8611], ["As", "1b", 0.5, 0.5, 0], ["As", "2g", 0, 0.5, 0.6344]], "relaxed_in": "r²SCAN", "starting_structure": "a calculated one from the Alexandria database"}, "values": {"filled_shells": {"Ti 3d": {"electrons_per_atom": 2.8, "centre_eV": -2.28, "lower_mark_eV": -4.9, "upper_mark_eV": -0.2}, "Rh 4d": {"electrons_per_atom": 8.4, "centre_eV": -2.94, "lower_mark_eV": -5.1, "upper_mark_eV": -1.2}, "As 4s": {"electrons_per_atom": 1.6, "centre_eV": -12.13, "lower_mark_eV": -12.6, "upper_mark_eV": -7.7}, "As 4p": {"electrons_per_atom": 3.8, "centre_eV": -4.36, "lower_mark_eV": -6.0, "upper_mark_eV": -1.0}}, "states_at_the_fermi_level_per_eV_per_atom": 0.48, "mean_states_per_eV_per_atom_in_ranges_from_the_fermi_level": {"−1.5 to 0 eV": 0.52, "−0.3 to 0 eV": 0.58, "0 to 0.3 eV": 0.48, "0 to 1.5 eV": 0.51}, "shares_at_the_fermi_level_percent": {"Rh 4d": 32, "Ti 3d": 24, "As 4p": 20, "Ca 3d": 11, "As 4s": 2, "the rest": 11}, "states_at_the_fermi_level_per_eV_per_atom_of_its_element": {"Ca 3d": 0.26, "Ti 3d": 1.13, "Rh 4d": 0.38, "As 4s": 0.027, "As 4p": 0.32}}, "ground_state": {"method": "r²SCAN", "program": "our DFT code", "energy_above_hull_meV_per_atom": 51, "magnetic_order": "none"}, "notes_on_the_results": {"notes": ["Within 1.5 eV of the Fermi level the density of states, per eV and atom and averaged over about 0.1 eV, is highest (0.88) at the upper end of that range. Within 1.5 eV of the Fermi level it is lowest (0.40) at +1.05 eV."]}, "run_times": {"this_property": ["Our DFT code, r²SCAN single point with density of states, 2 runs (10 atoms, 324 k-points, 1,536-point k-mesh for the density of states): 29 to 33 s each on 16 vCPUs (AMD EPYC).", "Of these, the runs added for the analysis of the shells (methods run: r²SCAN) used 8.8 vCPU-minutes.", "Of these, the runs added for the analysis of the Fermi level (methods run: r²SCAN) used 7.7 vCPU-minutes.", "A calculation may also rest on runs that weren't added for it."]}}